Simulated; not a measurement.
{"formula": "BaP", "space_group": "P-62m", "property": "relaxed structure and formation energy", "method": {"name": "r²SCAN+rVV10", "program": "dft", "known_error": "On compounds with a large volume per atom in our tests, it missed measured formation enthalpies by 0.06 eV per atom and volumes by 1.7% on average. Its competing phases and elements may have used any of our builds. Put on one zero, their energies agreed within 0.13 meV per atom in nine of ten, but about one magnetic run in fifty ended in another state."}, "notes": ["A learned potential took the relaxation's first steps, and DFT finished it. No distortion of lower symmetry was looked for, except any that an order of spins or orbitals brings, so the crystal may be unstable against one.", "The hull is built from a list of measured and predicted phases of these elements, in the same method. Most of those were relaxed by a learned potential and then loosely by DFT, which in a few left the potential's cell as it was.", "A label such as Ba1 counts that element's sites, in the structure's order.", "The formation energy is relative to bcc Ba and black P (measured enthalpies usually start from red P or else from white P, which lies higher).", "Our list of phases has no other structure of this formula, so none was compared."], "caution": "Some of these results are doubtful; see the notes after them.", "values": {"formation_energy_eV_per_atom": -1.242, "energy_above_hull_meV_per_atom": 3, "cohesive_energy_eV_per_atom": 4.13, "band_gap_eV": 0.84, "gap_is_direct": true, "least_direct_gap_eV": 0.84, "density_g_per_cm3": 4.23, "volume_Å3_per_atom": 33.05, "magnetic_order": "none", "dimensions_of_bonding": 3, "is_polar": false, "nearest_neighbours_Å": {"P–P": 2.23, "Ba–P": 3.19}, "neighbours": {"Ba1": "6 P (4 at 3.19 and 2 at 3.29 Å)", "Ba2": "6 P (2 at 3.27 and 4 at 3.39 Å)", "P1": "1 P at 2.23 Å and 6 Ba (3 at 3.27 and 3 at 3.29 Å)", "P2": "1 P at 2.30 Å and 6 Ba (3 at 3.19 and 3 at 3.39 Å)"}, "lowest_mixture_of_other_formulas": [{"formula": "Ba5P4", "space_group": "Cmce", "share_of_atoms": 0.562, "formation_energy_eV_per_atom": -1.291, "structure_is_from": "the Materials Project"}, {"formula": "Ba3P4", "space_group": "Fdd2", "share_of_atoms": 0.438, "formation_energy_eV_per_atom": -1.186, "structure_is_from": "the Materials Project"}], "energy_above_that_mixture_meV_per_atom": 3}, "structure": {"cell": {"a": 8.471, "c": 6.382}, "sites": [["Ba", "3f", 0.3006, 0, 0], ["Ba", "3g", 0.6375, 0, 0.5], ["P", "2e", 0, 0, 0.3252], ["P", "4h", "1/3", "2/3", 0.1799]], "relaxed_in": "r²SCAN+rVV10", "before_relaxation": {"source": "a calculated one from the Open Quantum Materials Database", "space_group": "P-62m", "cell": {"a": 8.542, "c": 6.423}, "sites": [["Ba", "3f", 0.3018, 0, 0], ["Ba", "3g", 0.6387, 0, 0.5], ["P", "2e", 0, 0, 0.3252], ["P", "4h", "1/3", "2/3", 0.1797]]}}, "notes_on_the_results": {"notes": ["Through its 6 P, each Ba shares edges with 12 Ba, and corners with 6 Ba (Ba–P–Ba 161 to 164°).", "The relaxed crystal is itself among the listed phases, one built by analogy with a form of SrP.", "No moments survive from a start with parallel spins.", "The band gap is direct, at A.", "At its size, the gap in r²SCAN+rVV10 is typically 20 to 40% too narrow, by our tests, and can be under half the real one."]}, "run_times": {"relaxation_and_ground_state": ["The learned potential PET-MAD, first guess at the structure, which DFT may not use (12 atoms): 14 s on 4 vCPUs (AMD EPYC).", "r²SCAN+rVV10 single point, 2 runs (12 atoms): 20 s (150 k-points) and 24 s (36 k-points, spin-polarised) on 4 vCPUs (AMD EPYC).", "r²SCAN+rVV10 relaxation (12 atoms, 80 k-points, 5 steps): 11 s on 16 vCPUs (AMD EPYC).", "r²SCAN+rVV10 single point with band energies (12 atoms, 80 k-points, bands at 64 k-points): 14 s on 16 vCPUs (AMD EPYC).", "r²SCAN+rVV10 single point with band energies, 2 runs (12 atoms, 80 k-points): 17 s (bands at 11 k-points) and 20 s (bands at 14 k-points) on 4 vCPUs (AMD EPYC).", "Together these used 13 vCPU-minutes."]}}